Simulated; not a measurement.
{"formula": "Li2EuGeS4", "space_group": "I-42m", "property": "lattice thermal conductivity", "of": {"temperature_K": 300}, "method": {"name": "the phonons' Boltzmann equation with three-phonon, four-phonon and isotope scattering but none by spins, and wave-like tunnelling between branches, on forces from r²SCAN", "program": "The DFT code, phono3py 4.13 and FourPhonon 1.3, with our own scripts for the force constants", "known_error": "In our test of r²SCAN near 300 K on 44 crystals that are bonded in three dimensions, it lay typically 13% above single crystals' measured values and 50% above polycrystals', and one in ten was off by a factor of 2. None of those was a metal or a magnet, or held hydrogen."}, "notes": ["The conductivity is a mean over directions, for the perfect lattice as it is at 0 K, whether or not that survives to this temperature.", "The force constants were fitted to the forces in 68 randomly displaced supercells, with Born charges found by perturbation theory with PBEsol+U, on the crystal as relaxed in that, with a U of 8.8 eV on Eu.", "The forces are those of the antiferromagnetic state that was calculated, at 0 K. Heat that the spins carry is left out, and so is their scattering of phonons. That scattering would lower the lattice's part, above all where the spins are disordered. In our test at 300 K, MnF₂, MnO and MnTe, and NiO and Fe₂O₃ with a U, came out at 0.7 to 1.4 times their measured conductivities, but Cr₂O₃ at 3.4 times.", "The strongest bonds set the cubic forces' share, which says little of a loosely held atom.", "The carriers' medians are weighted by the heat that each mode carries, and that of the free path needn't be the product of the other two. These medians follow whichever modes still carry the heat, so more scattering can raise them.", "Branches are counted from the lowest at each wavevector.", "The phonons' mesh has 1,458 wavevectors, and a listed mode's share of the heat is that of all its equivalent wavevectors together. The modes nearest Γ also stand for the longer waves that the mesh misses, so their shares, and those of the lowest frequencies, depend on the mesh.", "Tunnelling between branches is in the conductivity, and is left out of the shares of the heat and of the medians.", "The heat capacity and the diffusivity too are the vibrations' alone.", "Wavevectors q are in the reciprocal axes of the conventional cell.", "The remaining notes are on the crystal's structure and ground state.", "r²SCAN can make the volume of a compound of divalent Eu 5% too small.", "r²SCAN puts europium's filled 4f states too high, so the real gap may be much wider than r²SCAN's.", "r²SCAN can choose the wrong magnetic order, or give one to a crystal that really has none."], "caution": "The crystal's structure or ground state is in some doubt; see the notes after the results.", "structure": {"cell": {"a": 6.539, "c": 7.691}, "sites": [["Li", "4d", 0, 0.5, 0.25], ["Eu", "2a", 0, 0, 0], ["Ge", "2b", 0, 0, 0.5], ["S", "8i", 0.1973, 0.1973, 0.336]], "relaxed_in": "r²SCAN", "starting_structure": "a measured one from the Crystallography Open Database"}, "values": {"conductivity_W_per_m_K": 2.5, "conductivity_by_axis_W_per_m_K": {"a": 2.5, "b": 2.5, "c": 2.3}, "isotopically_pure_conductivity_W_per_m_K": 2.5, "conductivity_in_100_nm_grains_W_per_m_K": 1.8, "conductivity_by_axis_within_one_100_nm_grain_W_per_m_K": {"a": 1.9, "b": 1.9, "c": 1.6}, "frequency_below_which_heat_is_carried_in_100_nm_grains_cm-1": {"50%": 60, "90%": 204}, "percent_of_heat_by_the_lowest_three_branches_in_100_nm_grains": 62, "lattice_thermal_diffusivity_mm2_per_s": 1.4, "isochoric_heat_capacity_MJ_per_m3_K": 1.79, "heat_carriers": {"median_free_path_nm": 19, "median_speed_km_per_s": 2.3, "median_lifetime_ps": 7.2, "percent_of_heat_capacity_that_carries_half_the_heat": 1.2}, "frequency_below_which_heat_is_carried_cm-1": {"50%": 51, "90%": 191}, "percent_of_heat_by_frequency_cm-1": {"0 to 25": 20, "25 to 50": 30, "50 to 75": 20, "75 to 100": 4, "100 to 125": 5, "125 to 150": 4, "150 to 175": 4, "175 to 200": 5, "200 to 225": 4, "over 225": 5}, "percent_of_heat_by_branch": {"1": 26, "2": 25, "3": 21, "4": 2, "5": 2, "6": 3, "7 to 24": 22}, "modes_that_carry_the_most_heat": [{"branch": 3, "at": "q = (1/9, 0, 0)", "equivalent_wavevectors": 4, "frequency_cm-1": 28, "speed_km_per_s": 4.7, "lifetime_ps": 27, "percent_of_heat": 3.5}, {"branch": 3, "at": "q = (1/9, 0, 1/9)", "equivalent_wavevectors": 8, "frequency_cm-1": 35, "speed_km_per_s": 4.5, "lifetime_ps": 18, "percent_of_heat": 3.4}, {"branch": 1, "at": "q = (0, 0, 1/9)", "equivalent_wavevectors": 2, "frequency_cm-1": 13, "speed_km_per_s": 2.7, "lifetime_ps": 140, "percent_of_heat": 2.4}, {"branch": 2, "at": "q = (0, 0, 1/9)", "equivalent_wavevectors": 2, "frequency_cm-1": 13, "speed_km_per_s": 2.7, "lifetime_ps": 140, "percent_of_heat": 2.4}, {"branch": 2, "at": "q = (1/9, 0, 1/9)", "equivalent_wavevectors": 8, "frequency_cm-1": 21, "speed_km_per_s": 2.8, "lifetime_ps": 30, "percent_of_heat": 2.2}, {"branch": 1, "at": "q = (1/9, 0, 0)", "equivalent_wavevectors": 4, "frequency_cm-1": 15, "speed_km_per_s": 2.7, "lifetime_ps": 51, "percent_of_heat": 2.2}, {"branch": 1, "at": "q = (1/9, 0, 1/9)", "equivalent_wavevectors": 8, "frequency_cm-1": 18, "speed_km_per_s": 2.4, "lifetime_ps": 38, "percent_of_heat": 2.1}, {"branch": 1, "at": "q = (1/9, 1/9, 0)", "equivalent_wavevectors": 4, "frequency_cm-1": 22, "speed_km_per_s": 2.6, "lifetime_ps": 56, "percent_of_heat": 1.9}], "heat_capacity_weighted_anharmonic_linewidth_percent_of_frequency": 2.2, "cubic_forces_at_classical_thermal_displacements_percent_of_harmonic": 19, "four_phonon_percent_of_heat_carrying_phonons_scattering": 7, "tunnelling_percent_of_conductivity": 6}, "ground_state": {"method": "r²SCAN", "program": "dft", "energy_above_hull_meV_per_atom": 0, "magnetic_order": "antiferromagnetic", "kind_of_order_is_decided_in_this_method": false}, "notes_on_the_results": {"notes": ["The conductivity would be 7% higher without four-phonon scattering, and unchanged in the relaxation-time approximation.", "Our own correction for the longest sound waves, which phono3py's mesh samples poorly, gives 11% of the conductivity.", "The grains' walls are taken to scatter every phonon. The conductivity in grains includes 0.15 W/(m K) of tunnelling, which was calculated again with the walls' scattering added to the modes' widths. The values by axis within one grain include tunnelling.", "Tunnelling isn't calculated again for the mean values without four-phonon scattering and with one isotope of each element, but is held at 0.15 W/(m K).", "By the fitted force constants, the lowest optical mode at Γ is 93 cm⁻¹, moving the atoms mostly perpendicular to c, with 56% of its kinetic energy on Eu, 25% on S and 17% on Ge; and the lowest mode of the waves that double the cell, at q = (1/2, 1/2, 0), is 58 cm⁻¹, moving the atoms mostly perpendicular to c, with 89% of its kinetic energy on Eu. A mode can be low because its atoms are heavy, so these shares needn't show which atom is held most loosely.", "A separate calculation of its harmonic spectrum, by frozen waves, found no imaginary mode at its own wavevectors.", "The remaining notes are on the crystal's structure and ground state.", "The magnetic order is undecided, since the lowest states are too close to rank with confidence."]}, "run_times": {"this_property": ["Drawing of randomly displaced supercells: 1 s on 4 vCPUs (AMD EPYC).", "r²SCAN single point, 72 runs (spin-polarised): from 38 s (48 atoms, 18 k-points) to 3.0 min (80 atoms, 36 k-points) on 16 vCPUs (AMD EPYC), summing to 87 min.", "PBEsol+U single point, 2 runs (16 atoms, spin-polarised): 14 s (36 k-points) and 23 s (128 k-points) on 4 vCPUs (AMD EPYC).", "PBEsol+U relaxation (16 atoms, 36 k-points, spin-polarised, 5 steps): 34 s on 4 vCPUs (AMD EPYC).", "PBEsol+U single point with band energies (16 atoms, 128 k-points, bands at 42 k-points, spin-polarised): 17 s on 16 vCPUs (AMD EPYC).", "PBEsol+U single point with band energies (16 atoms, 128 k-points, bands at 3 k-points, spin-polarised): 26 s on 4 vCPUs (AMD EPYC).", "PBEsol+U DFPT permittivity and Born charges with their ground state (16 atoms, 48 k-points, further k-points of its own for the field's response, spin-polarised): 33 s on 16 vCPUs (AMD EPYC).", "phono3py and FourPhonon, phonon Boltzmann transport with three-phonon scattering and randomly sampled four-phonon processes, after a fit of force constants to given forces (8 atoms, 1,458 three-phonon q-points): 2.8 min on 16 vCPUs (AMD EPYC).", "Together these used 24 vCPU-hours."]}}